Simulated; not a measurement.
{"formula": "La4P3Te", "space_group": "P6_3/mmc", "property": "optical response and colour of a metal", "method": {"name": "r²SCAN+rVV10", "program": "dft", "known_error": "In our tests on 21 metals, its reflectance near 633 nm missed the measured one by 4 percentage points in the median, but by 19 to 28 in copper, TiN and AuAl₂, and in an earlier test by 38 in VN."}, "notes": ["The spectrum is that of independent particles, without local fields or spin–orbit coupling. The free electrons' damping isn't calculated, but taken as 0.1 eV. The transitions between bands are smeared by 0.1 eV, and their lifetimes, which would smooth peaks and dips, are left out.", "A reflectance is a flat surface's at normal incidence, and the colour is that of its mirror reflection in daylight. They and ε are means over polarisations. The film is free-standing and has that mean ε, and the sunlight is AM1.5G. The sphere is far smaller than the wavelength, and a value for a range is a mean over photon energy.", "r²SCAN+rVV10 misplaces the f levels of La, so the transitions from or to them are unreliable.", "The lowest plasmon is taken as the first energy at which ε₁ rises through zero with an ε₂ under 2, or under 5 if that zero is sharp. The strongest peak of energy loss can lie far higher."], "structure": {"cell": {"a": 4.319, "c": 28.902}, "sites": [["La", "4e", 0, 0, 0.174], ["La", "4f", "1/3", "2/3", 0.0579], ["P", "2a", 0, 0, 0], ["P", "4f", "1/3", "2/3", 0.6207], ["Te", "2c", "1/3", "2/3", 0.25]], "relaxed_in": "r²SCAN+rVV10", "starting_structure": "a calculated one from the Alexandria database"}, "values": {"unscreened_plasma_energy_of_free_electrons_eV": 2.46, "least_unscreened_plasma_energy_over_polarisations_eV": 0.81, "polarisation_of_plasmon_and_onset": "across c", "lowest_plasmon_eV": 1.07, "interband_onset_eV": 0.39, "width_of_clear_window_above_plasmon_eV": 0.0, "reflectance_percent": {"450 nm": 33, "550 nm": 34, "633 nm": 33, "650 nm": 32}, "permittivity_at_633_nm": {"ε1": 12, "ε2": 5.2}, "interband_ε2": {"0.5 eV": 23, "0.75 eV": 17, "1 eV": 3.4, "1.25 eV": 0.63, "1.5 eV": 0.4, "2 eV": 5.8, "3 eV": 7.4, "5 eV": 7.3}, "colour_CIELAB": {"L*": 64, "a*": -2, "b*": 2, "C*": 2}, "sunlight_absorbed_by_an_opaque_piece_percent": 66, "daylight_through_a_10_nm_film_percent": 45, "width_of_hyperbolic_range_eV": 0.17, "absorption_of_a_small_sphere_in_water_um2_per_um3": {"400 to 700 nm": 9.5, "700 to 1350 nm": 7.7}, "mean_interband_ε2_from_800_to_2500_nm": 8.6}, "ground_state": {"method": "r²SCAN+rVV10", "program": "dft", "energy_above_hull_meV_per_atom": 7, "magnetic_order": "none"}, "notes_on_the_results": {"notes": ["The free electrons' plasma energy is 2.46 eV (3.0 across c and 0.8 along c). The plasmon is given for light polarised across c, where the crystal conducts best. With the transitions between bands, the lowest plasmon lies at 1.07 eV, where that polarisation's ε₁ rises through zero and ε₂, with the free electrons' part, is 1.8. By axis, the lowest plasmons are: 1.07 eV across c and 1.26 eV along c.", "Up to 8 eV, the mean ε₂ of the transitions between bands has local peaks of 29 at 0.6 eV, 10 at 4.2 eV and 8.7 at 6.6 eV. For light polarised across c, the ε₂ of the transitions between bands first reaches 1 at 0.39 eV. It is over 1 at the plasmon, so no clear window, in which it would stay under 1, opens there.", "Between 0.5 and 5 eV, a small sphere of it in water absorbs with its most prominent peak at 1.16 eV, where its cross-section for each volume is 24 μm² per μm³ and ε is −3.2 + 2.0i for the polarisation that absorbs most. By 5 eV that cross-section has risen further, to 52. The sphere's plasmon needs ε₁ near −3.5 and a small ε₂.", "From 0.3 eV, the lowest energy that is looked at, to 0.47 eV the crystal is hyperbolic: ε₁ is negative for one polarisation and positive for another, and in both larger in size than ε₂. The loss matters least at 0.36 eV, where ε is −48 + 18i across c and 58 + 17i along c. Its upper end is set by the positive ε₁, and just beyond it ε is 54 + 54i along c."]}, "run_times": {"this_property": ["r²SCAN+rVV10 single point with independent-particle optics (16 atoms, 200 k-points, 299 bands, k·p interpolation between the k-points): 79 s on 16 vCPUs (AMD EPYC)."]}}